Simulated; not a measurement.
{"formula": "K2UCl8", "space_group": "C2/m", "property": "effective masses", "method": {"name": "r²SCAN+rVV10 without spin–orbit coupling or phonons, as the bare bands' conductivity masses, averaged over each edge's carriers at 300 K", "program": "The DFT code and BoltzTraP2 26.3.1"}, "notes": ["A carrier's mass is the harmonic mean over directions.", "The distance to the next band is the least at one k-point, among the states within 0.1 eV of the edge.", "A density-of-states mass gives the effective density of states at 300 K, and can lie under the conductivity mass where a band isn't parabolic.", "Values are capped at 50 mₑ. A heavier mass is only rough, and the interpolation's noise can make it far too light.", "In reality an actinide's 5f bands are much changed by spin–orbit coupling and by correlation, which are left out, so the figures for any edge that is made of them are only a rough guide.", "Coordinates of k are in the reciprocal axes of the conventional cell.", "The remaining notes are on the crystal's structure and ground state.", "In our tests against measurement, r²SCAN bound uranium's fluorides and chlorides too strongly, by 0.06 to 0.24 eV per atom, and most at its highest valences.", "Where empty 5f levels set the gap, that in r²SCAN+rVV10 can be far narrower than a hybrid functional's, and we haven't tested it against measurement.", "With spin–orbit coupling a gap in r²SCAN+rVV10 is usually too narrow, so it needn't be nearer the real one than the gap without."], "caution": "Some of these results are doubtful; see the notes after them.", "values": {"electron_mass_mₑ": "over 50", "electron_masses_by_direction_mₑ": {"at 16° from the normal to the ab plane": "over 50", "at 16° from a": "over 50", "along b": "over 50"}, "electron_density_of_states_mass_mₑ": 31, "effective_density_of_conduction_states_at_300_K_per_cm3": 4.3e+21, "conduction_bottom_at": "zone-boundary point k = (0, 0, 0.5)", "distance_to_the_next_conduction_band_eV": 0.35, "hole_mass_mₑ": 20, "hole_masses_by_direction_mₑ": {"along b": 16, "at 13° from a": 21, "at 13° from the normal to the ab plane": 26}, "hole_density_of_states_mass_mₑ": 17, "effective_density_of_valence_states_at_300_K_per_cm3": 1.7e+21, "valence_top_at": "near k = (0.33, 1, −0.12)", "distance_to_the_next_valence_band_eV": 0.0}, "structure": {"cell": {"a": 8.288, "b": 17.96, "c": 6.032, "beta": 133.26}, "sites": [["K", "4g", 0, 0.2571, 0], ["U", "2c", 0, 0, 0.5], ["Cl", "4h", 0, 0.2811, 0.5], ["Cl", "4i", 0.3183, 0, 0.5475], ["Cl", "8j", 0.1754, 0.0978, 0.8938]], "relaxed_in": "r²SCAN+rVV10", "starting_structure": "a calculated one from the Alexandria database"}, "ground_state": {"method": "r²SCAN+rVV10", "program": "dft", "energy_above_hull_meV_per_atom": 81, "magnetic_order": "none"}, "notes_on_the_results": {"notes": ["Electrons, whose edge lies at the zone-boundary point k = (0, 0, 0.5): 550 mₑ at 16° from the normal to the ab plane, 760 at 16° from a and 34000 along b, with a harmonic mean of 950. Their density-of-states mass, with all bands and valleys, is 30.8 mₑ. At the edge's own wavevector, the next band lies 0.47 eV higher. Among the states within 0.1 eV of the edge, that vertical distance falls to about 0.35 eV.", "With spin–orbit coupling the conduction bottom is at Γ, so the electrons' masses may differ from these.", "The gap of these bands, 0.38 eV, is well under HSE06's with spin–orbit coupling, 1.24, so their edges may be other states than the real ones, or have other shapes.", "The remaining notes are on the crystal's structure and ground state.", "The crystal's relaxation began in space group P-1 with 11 atoms in the primitive cell, and ended within 0.03 Å of the higher symmetry of space group C2/m."], "on_the_method": {"known_error": "We have no test on bands as narrow as its electrons' and holes', whose masses depend strongly on the functional, and whose real carriers often hop as small polarons."}}, "run_times": {"this_property": ["r²SCAN+rVV10 single point with band energies, 6 runs (11 atoms, 96 k-points): from 10 s (bands at 101 k-points) to 23 s (bands at 1 k-point) on 16 vCPUs, summing to 1.7 min.", "BoltzTraP2, band interpolation and Boltzmann transport (11 atoms, 10 bands, 556 irreducible k-points): 10 s on 4 vCPUs (Intel Xeon).", "Together these used 28 vCPU-minutes."]}}